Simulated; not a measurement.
{"formula": "Sr5Cu2O8", "space_group": "I4/mmm", "property": "surface energy and band edges", "of": {"face": "(1 0 1)", "termination": "half a plane of O, with 2 Sr at 1.12 Å beneath it as cut"}, "method": {"name": "r²SCAN on a slab, with HSE06 for the band edges that are marked so", "program": "dft", "known_error": "In our tests on ten faces, ionisation energies were on average 0.4 eV off in HSE06 and 0.8 in r²SCAN, and up to 1.1 and 1.7 too low (MgO), and seven faces' affinities 0.3 and 0.4 eV off on average, and up to 0.9 and 1.2; the surface energy is untested."}, "notes": ["The band edges are the crystal's own, and leave out the face's states in the gap.", "The cut leaves half of one plane on each side, and a face that ends in a whole plane can have very different values.", "The cut breaks 23.9 Sr–O (2.53 to 2.70 Å) bonds per nm², for the two new faces together.", "The slab is bare and stoichiometric. A learned potential (PET-OMat) chose its cut and starting positions, from which r²SCAN relaxed it, with its middle held. A reconstruction may have been missed.", "The remaining notes are on the crystal's structure and ground state.", "In our tests on oxides and fluorides of Cu or Ag that is beyond divalent, the gap in r²SCAN was typically 45 to 65% narrower than HSE06's, which may itself be too wide."], "caution": "Some of these results are doubtful; see the notes after them.", "structure": {"cell": {"a": 8.067, "c": 6.519}, "sites": [["Sr", "2a", 0, 0, 0], ["Sr", "8h", 0.2761, 0.2761, 0], ["Cu", "4d", 0, 0.5, 0.25], ["O", "16n", 0, 0.2689, 0.2344]], "relaxed_in": "r²SCAN", "starting_structure": "a calculated one, made by putting other elements into a structure from the Materials Project or the Crystallography Open Database and relaxing it with the learned potential PET-OMat", "slab": {"atoms": 60, "thickness_A": 20.3, "surface_cell": {"a": 6.57, "b": 6.57, "gamma": 75.8}}}, "values": {"surface_energy_J_per_m2": 0.9, "ionisation_energy_eV": 5.07, "electron_affinity_eV": 4.24, "ionisation_energy_hse06_eV": 5.83, "electron_affinity_hse06_eV": 3.8, "gap_at_face_eV": 0.49, "filled_surface_states_above_valence_top_eV": 0.33, "tensile_surface_stress_averaged_over_directions_N_per_m": 1.2, "outer_atoms_move_out_from_slab_middle_A": {"O": -0.22}}, "ground_state": {"method": "r²SCAN", "program": "dft", "energy_above_hull_meV_per_atom": 36, "magnetic_order": "none"}, "notes_on_the_results": {"notes": ["Those differ slightly, which adds to the error of any difference between the runs, and can by itself fail a check."]}, "run_times": {"this_property": ["The learned potential PET-OMat, first guess at the structure, which DFT may not use (15 atoms): 7 s on 4 vCPUs (AMD EPYC).", "The learned potential PET-OMat, screening and relaxations of candidate slabs, 3 runs (at most 128 atoms): from 66 s (1 face) to 7.4 min (12 faces) on 16 vCPUs (AMD EPYC), summing to 9.9 min.", "r²SCAN relaxation in a fixed cell, 6 runs (cell with vacuum): from 30 s (45 atoms, 16 k-points, 6 steps) to 71 s (90 atoms, 8 k-points, 5 steps) on 16 vCPUs (AMD EPYC), summing to 4.3 min.", "r²SCAN single point, 13 runs: from 14 s (45 atoms, 9 k-points, cell with vacuum) to 2.5 min (75 atoms, 63 k-points, cell with vacuum) on 16 vCPUs (AMD EPYC), summing to 9.8 min.", "r²SCAN single point, 3 runs: from 21 s (15 atoms, 175 k-points) to 40 s (45 atoms, 6 k-points, cell with vacuum) on 4 vCPUs (AMD EPYC), summing to 92 s.", "r²SCAN single point with band energies, 3 runs (cell with vacuum): from 54 s (60 atoms, 25 k-points, bands at 13 k-points) to 1.7 min (75 atoms, 20 k-points, bands at 16 k-points) on 16 vCPUs (AMD EPYC), summing to 4.0 min.", "r²SCAN single point with band energies, 2 runs (15 atoms, bands at 1 k-point): 8 s (4×4×4 k-mesh) and 10 s (5×5×5 k-mesh) on 4 vCPUs (AMD EPYC).", "HSE06 single point with band energies (15 atoms, 4×4×4 k-mesh, bands at 3 k-points): 27 s on 16 vCPUs (AMD EPYC).", "HSE06 single point, 4 runs (cell with vacuum): from 53 s (45 atoms, 9 k-points) to 3.8 min (60 atoms, 8 k-points) on 16 vCPUs (AMD EPYC), summing to 8.4 min.", "r²SCAN single point, 5 runs (cell with vacuum): from 85 s (60 atoms, 8 k-points) to 13 min (90 atoms, 45 k-points) on 16 vCPUs (AMD EPYC), summing to 36 min.", "r²SCAN relaxation in a fixed cell, 3 runs (cell with vacuum): from 7.9 min (60 atoms, 8 k-points, 5 steps) to 44 min (90 atoms, 24 k-points, 5 steps) on 16 vCPUs (AMD EPYC), summing to 67 min.", "r²SCAN single point with band energies (90 atoms, 45 k-points, bands at 14 k-points, cell with vacuum): 18 min on 16 vCPUs (AMD EPYC).", "Together these used 42 vCPU-hours.", "These runs were for 4 cuts of its faces together."]}}